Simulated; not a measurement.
{"formula": "NaLi4I5", "space_group": "I4/mmm", "property": "refractive index and optical absorption", "method": {"name": "r²SCAN+rVV10 by independent particles, moved to HSE06's gap, without excitons, local fields, phonons or spin–orbit coupling", "program": "dft", "known_error": "In our tests on 54 crystals with direct gaps over 1.2 eV, it missed the refractive index measured below the gap by 3% on average, while Abbe numbers were about a quarter too high, and absorption near the edge was often only half the measured."}, "notes": ["The onsets rest on HSE06's gap, which is too narrow in such halides, and leave out excitons, which lower a real edge and so take back part of that error. In our tests on five, that gap lay from 1.5 eV under the measured edge of absorption to 0.3 above it.", "The remaining notes are on the crystal's structure and ground state.", "The gap of a halide in r²SCAN+rVV10 is typically 25 to 35% too narrow, by our tests.", "With spin–orbit coupling a gap in r²SCAN+rVV10 is usually too narrow, so it needn't be nearer the real one than the gap without."], "caution": "Some of these results are doubtful; see the notes after them.", "structure": {"cell": {"a": 4.303, "c": 30.162}, "sites": [["Na", "2a", 0, 0, 0], ["Li", "4e", 0, 0, 0.2014], ["Li", "4e", 0, 0, 0.3969], ["I", "2b", 0, 0, 0.5], ["I", "4e", 0, 0, 0.1043], ["I", "4e", 0, 0, 0.2989]], "relaxed_in": "r²SCAN+rVV10", "starting_structure": "a calculated one from the Alexandria database"}, "values": {"refractive_index_at_long_wavelengths": 1.98, "electronic_permittivity": 3.92, "refractive_index_at_589_nm": 2.04, "birefringence_at_long_wavelengths": 0.001, "birefringence_at_589_nm": 0.001, "abbe_number": 25, "onset_of_direct_absorption_at_1_per_μm_eV": 5.19, "onset_above_band_gap_eV": 0.03, "onset_of_direct_absorption_at_10_per_μm_eV": 5.8, "direct_absorption_at_589_nm_per_μm": 0, "efficiency_of_an_ideal_solar_cell_0.5_μm_thick_by_direct_absorption_percent": 0.0}, "ground_state": {"method": "r²SCAN+rVV10", "program": "dft", "energy_above_hull_meV_per_atom": 11, "magnetic_order": "none"}, "notes_on_the_results": {"notes": ["Every transition is moved up by 0.23 eV, which makes the least direct gap 5.15 eV, as in HSE06. That is also its band gap.", "The transition across r²SCAN+rVV10's least direct gap, at Γ, is allowed: its Kane energy 2|p|²/m is 7.92 eV, as a mean over polarisations (12 across c and 0.00 along c). That is summed over the 2 transitions within about 0.03 eV of the lowest. Another strong transition lies only 0.06 eV higher, and isn't counted.", "The polarisations' onsets lie close together: their spread, from where one reaches 1 per μm to where all do, is 0.06 eV.", "Up to 12 eV, the mean ε₂, smoothed by 0.1 eV, has a peak of 13 at 6.8 eV.", "Spin–orbit coupling, which is left out, narrows the least direct gap by 0.38 eV, and may move the onsets by as much."]}, "run_times": {"this_property": ["HSE06 single point with band energies (10 atoms, 25 k-points, bands at 6 k-points): 16 s on 16 vCPUs (Intel Xeon).", "r²SCAN+rVV10 single point with independent-particle optics (10 atoms, 81 k-points, 103 bands, k·p interpolation between the k-points): 92 s on 4 vCPUs (Intel Xeon).", "r²SCAN+rVV10 single point with independent-particle optics (10 atoms, 81 k-points, 1 k-point for the optics, 28 empty bands): 38 s on 4 vCPUs (Intel Xeon).", "Together these used 13 vCPU-minutes."]}}